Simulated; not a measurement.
{"formula": "Ac2Pd2Au", "space_group": "Cmmm", "property": "optical response and colour of a metal", "method": {"name": "r²SCAN", "program": "dft", "known_error": "In our tests on 21 metals, its reflectance near 633 nm missed the measured one by 4 percentage points in the median, but by 19 to 28 in copper, TiN and AuAl₂, and in an earlier test by 38 in VN."}, "notes": ["The spectrum is that of independent particles, without local fields or spin–orbit coupling. The free electrons' damping isn't calculated, but taken as 0.1 eV. The transitions between bands are smeared by 0.1 eV, and their lifetimes, which would smooth peaks and dips, are left out.", "A reflectance is a flat surface's at normal incidence, and the colour is that of its mirror reflection in daylight. They and ε are means over polarisations. The film is free-standing and has that mean ε, and the sunlight is AM1.5G. The sphere is far smaller than the wavelength, and a value for a range is a mean over photon energy. The dip is the lowest clear local minimum from 390 to 750 nm, and its place is only rough.", "r²SCAN puts the filled d bands of Au too high, so any transitions from them begin too low, in a true metal by some tenths of an eV.", "The lowest plasmon is taken as the first energy at which ε₁ rises through zero with an ε₂ under 2, or under 5 if that zero is sharp. The strongest peak of energy loss can lie far higher. Over 8 eV ε₁ often grazes zero, so the plasmon can be many eV wide, and another zero could have counted. Its energy hasn't been tested against measurement."], "values": {"unscreened_plasma_energy_of_free_electrons_eV": 4.31, "least_unscreened_plasma_energy_over_polarisations_eV": 4.22, "polarisation_of_plasmon_and_onset": "none, as they are those of the mean ε", "lowest_plasmon_eV": 11.51, "interband_onset_eV": null, "reflectance_percent": {"450 nm": 40, "550 nm": 47, "633 nm": 48, "650 nm": 50}, "permittivity_at_633_nm": {"ε1": -1.8, "ε2": 12}, "dip_in_reflectance": {"wavelength_nm": 460, "reflectance_percent": 39}, "interband_ε2": {"0.5 eV": 55, "0.75 eV": 41, "1 eV": 25, "1.25 eV": 20, "1.5 eV": 18, "2 eV": 12, "3 eV": 11, "5 eV": 6.5}, "plasmonic_quality_−ε1/ε2_at_633_nm": 0.15, "colour_CIELAB": {"L*": 74, "a*": 0, "b*": 7, "C*": 7}, "sunlight_absorbed_by_an_opaque_piece_percent": 44, "daylight_through_a_10_nm_film_percent": 37, "width_of_hyperbolic_range_eV": 0.0, "absorption_of_a_small_sphere_in_water_um2_per_um3": {"400 to 700 nm": 21, "700 to 1350 nm": 7.1}, "mean_interband_ε2_from_800_to_2500_nm": 30}, "structure": {"cell": {"a": 4.252, "b": 15.07, "c": 4.06}, "sites": [["Ac", "4i", 0, 0.1278, 0], ["Pd", "4j", 0, 0.3104, 0.5], ["Au", "2c", 0.5, 0, 0.5]], "relaxed_in": "r²SCAN", "starting_structure": "a calculated one from the Alexandria database"}, "ground_state": {"method": "r²SCAN", "program": "dft", "energy_above_hull_meV_per_atom": 2, "magnetic_order": "none"}, "notes_on_the_results": {"notes": ["The free electrons' plasma energy is 4.31 eV (4.4 along a, 4.3 along b and 4.2 along c). The mean ε₁ first rises through zero at 2.51 eV, but with an ε₂ of 9.5 that is too damped to count as a plasmon. The lowest zero that is sharp, or has little loss, is the plasmon at 11.51 eV.", "The mean ε₂ of the transitions between bands is already over 1 at 0.3 eV, the lowest energy that is looked at, so no onset is given. A clear window, in which it stays under 1 just above the plasmon, is looked for only where the plasmon lies under 5 eV.", "At 633 nm, depending on the polarisation, it reflects 49% along a, 47% along b and 49% along c, a contrast of 2 points.", "The absorption of a small sphere of it in water has no strong, clear peak between 0.5 and 5 eV, but rises to 78 μm² per μm³ by 5 eV. The sphere's plasmon needs ε₁ near −3.5 and a small ε₂.", "From 2.86 eV to 3.43 eV, ε₁ is negative for one polarisation and positive for another, and that is the widest of several such stretches. But to count as hyperbolic it has to be larger in size than ε₂ in both, and no such range is 0.05 eV wide. Within that stretch it comes nearest at 3.17 eV, where ε is 0.61 + 11i along a, −1.0 + 9.8i along b and 1.3 + 12i along c."]}, "run_times": {"this_property": ["r²SCAN single point with independent-particle optics (5 atoms, 448 k-points, 71 empty bands, k·p interpolation between the k-points): 68 min on 4 vCPUs (Intel Xeon)."]}}